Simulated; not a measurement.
{"formula": "CsMnBr3", "space_group": "P6_3/mmc", "property": "dielectric response", "method": {"name": "r²SCAN+U+rVV10 (U = 1.7 eV on Mn) finite displacements for the vibrations and the Born charges, by forces and Berry phases, and HSE06 perturbation theory for the electronic permittivity, at 0 K, in its magnetic order and averaged over that order's domains", "program": "dft", "known_error": "In our tests of this method on magnetic insulators in which HSE06 gave a value, most of them with a U, the electronic permittivity was typically 5% from the measured one (12 crystals, whose mean errors reached 10%), and the static one typically 7% (15, many measured at room temperature, whose mean errors reached 21%)."}, "notes": ["The indices and the reflectance, at normal incidence, hold well below the gap and above the vibrations, and the polarisability is by Clausius and Mossotti's relation. A single permittivity is a mean over directions, and the single index and the reflectance follow from the mean electronic permittivity. The principal indices are listed lowest first, and the birefringence is their spread.", "Tensors have x along a and y in the plane of a and b, and a Born tensor is that of the atom at its site's listed position, with a row for each direction of the field.", "The listed frequencies are harmonic, at Γ and transverse, with each degenerate set given once. Stability away from Γ wasn't calculated.", "The remaining notes are on the crystal's structure and ground state.", "In our tests on five chlorides and bromides, the gap in r²SCAN with a U was up to 1.5 eV too narrow.", "r²SCAN+U+rVV10 can choose the wrong magnetic order, or give one to a crystal that really has none."], "caution": "Some of these results are doubtful; see the notes after them.", "values": {"static_permittivity": 7.39, "electronic_permittivity": 3.25, "ionic_permittivity": 4.14, "refractive_index": 1.8, "principal_refractive_indices": [1.785, 1.785, 1.836], "birefringence": 0.05, "reflectance_below_the_gap": 0.082, "electronic_polarisability_Å3_per_formula_unit": 16.3, "static_permittivity_tensor": [[6.39, 0, 0], [0, 6.39, 0], [0, 0, 9.37]], "electronic_permittivity_tensor": [[3.19, 0, 0], [0, 3.19, 0], [0, 0, 3.37]], "born_charges_e": [{"site": "Cs", "mean": 1.39, "tensor": [[1.43, 0, 0], [0, 1.43, 0], [0, 0, 1.29]]}, {"site": "Mn", "mean": 2.19, "tensor": [[1.92, 0, 0], [0, 1.92, 0], [0, 0, 2.73]]}, {"site": "Br", "mean": -1.19, "tensor": [[-0.8, 0, 0], [0, -1.44, 0], [0, 0, -1.34]]}], "infrared_active_frequencies_cm-1": [43, 59, 100, 138, 190], "permittivity_that_each_adds": [0.93, 1.41, 0.14, 1.08, 0.58], "other_optical_frequencies_cm-1": [40, 42, 46, 70, 76, 78, 85, 115, 125, 135, 136, 162, 224], "highest_polar_longitudinal_frequency_cm-1": 216}, "structure": {"cell": {"a": 7.565, "c": 6.441}, "sites": [["Cs", "2c", "1/3", "2/3", 0.25], ["Mn", "2a", 0, 0, 0], ["Br", "6h", 0.8359, 0.6718, 0.25]], "relaxed_in": "r²SCAN+U+rVV10 (U = 1.7 eV on Mn)", "starting_structure": "a measured one from the Crystallography Open Database"}, "ground_state": {"method": "r²SCAN+U+rVV10", "program": "dft", "energy_above_hull_meV_per_atom": 0, "magnetic_order": "antiferromagnetic"}, "notes_on_the_results": {"notes": ["Those differ slightly, which adds to the error of any difference between the runs, and can by itself fail a check.", "Perturbation theory here doesn't take r²SCAN with spin, so the electronic permittivity is HSE06's, on the same structure. The field's k-mesh was a little too coarse. So HSE06's response is corrected by half of the change that PBEsol+U shows from that mesh to a converged one, since HSE06's electronic permittivity changed by about that share in our tests. Uncorrected, the mean electronic permittivity is 3.20.", "Of the 4.14 that the ions add to the mean permittivity, 1.41 comes from the vibration at 59 cm⁻¹ (kinetic energy 67% Cs and 27% Br), 1.08 from that at 138 cm⁻¹ (81% Mn and 19% Br) and 0.93 from that at 43 cm⁻¹ (69% Cs and 25% Br). The polar vibrations' mean frequency, weighted by what each adds and taken over inverse squares, is 64 cm⁻¹.", "The lowest optical vibration's kinetic energy is 100% Cs, and the highest one's 80% Mn and 20% Br.", "The structure's symmetry forbids piezoelectricity.", "For comparison, the crystal was relaxed again and calculated wholly in PBEsol, with a U of 3.9 eV on Mn, without dispersion forces. Its volume there is 0.6% larger. Its gap on the k-mesh is then 3.65 eV. That gives a mean electronic permittivity of 3.49 and a static one of 9.92, with the lowest vibration at 30 cm⁻¹. That relaxation, and any run in PBEsol with phonons or Berry phases, count in this record's times, but not in its values."]}, "run_times": {"this_property": ["r²SCAN+U+rVV10 finite-difference Γ-point phonons with their ground state (20 atoms, 18 k-points, spin-polarised): 2.4 min on 16 vCPUs (AMD EPYC).", "r²SCAN+U+rVV10 single point with Berry-phase polarisation, 13 runs (20 atoms, 24 k-points, spin-polarised): 10 to 21 s each on 16 vCPUs (AMD EPYC), summing to 3.7 min.", "HSE06 single point (20 atoms, 4 k-points, spin-polarised): 16 s on 16 vCPUs (AMD EPYC).", "HSE06 DFPT permittivity and Born charges with their ground state (20 atoms, 4 k-points, spin-polarised): 24 min on 32 vCPUs (AMD EPYC).", "PBEsol+U single point (20 atoms, 18 k-points, spin-polarised): 16 s on 4 vCPUs (AMD EPYC).", "PBEsol+U single point, 2 runs (20 atoms, 64 k-points, spin-polarised): 12 s each on 16 vCPUs (AMD EPYC).", "PBEsol+U single point with band energies, 4 runs (20 atoms, 64 k-points, spin-polarised): from 16 s (bands at 15 k-points) to 27 s (bands at 37 k-points) on 16 vCPUs (AMD EPYC), summing to 82 s.", "PBEsol+U DFPT permittivity and Born charges with their ground state (20 atoms, 4 k-points, spin-polarised): 57 s on 16 vCPUs (AMD EPYC).", "PBEsol+U DFPT permittivity and Born charges with their ground state (20 atoms, 18 k-points, further k-points of its own for the field's response, spin-polarised): 42 s on 16 vCPUs (AMD EPYC).", "PBEsol+U relaxation (20 atoms, 18 k-points, spin-polarised, 5 steps): 12 s on 16 vCPUs (AMD EPYC).", "PBEsol+U DFPT Γ-point phonons, permittivity and Born charges with their ground state (20 atoms, 18 k-points, further k-points of its own for the field's response, spin-polarised): 88 s on 16 vCPUs (AMD EPYC).", "Together these used 16 vCPU-hours."]}}